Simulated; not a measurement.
{"formula": "Cu3Au4Ga", "space_group": "Pmma", "property": "Bader charges", "method": {"name": "r²SCAN, with Bader's analysis of the density", "program": "our DFT code", "known_error": "In our tests on over 100 crystals, our DFT code's and VASP's mean charges of an element differed by 0.01 e in the median, and by about 0.3 e at most, in perchlorates, where our DFT code's match a calculation with all the electrons."}, "notes": ["A Bader charge is not an oxidation state: in a salt it's usually smaller, and in an alloy it also counts how the atoms share the space.", "Our own script averages the atoms' charges, and gives any maximum of the density on a bond between two like atoms of a non-metal or metalloid to those atoms.", "Electrons between the atoms, as in an electride, count as an atom's unless the density has a maximum there.", "The values leave out spin–orbit coupling."], "values": {"mean_charges_e": {"Cu": 0.35, "Au": -0.45, "Ga": 0.74}, "mean_basin_volumes_Å3": {"Cu": 11.1, "Au": 18.6, "Ga": 11.8}}, "structure": {"cell": {"a": 8.94, "b": 5.895, "c": 4.538}, "sites": [["Cu", "2a", 0, 0, 0], ["Cu", "2e", 0.25, 0, 0.4076], ["Cu", "2f", 0.25, 0.5, 0.4087], ["Au", "4h", 0, 0.2473, 0.5], ["Au", "4k", 0.25, 0.2473, 0.916], ["Ga", "2b", 0, 0.5, 0]], "relaxed_in": "r²SCAN", "starting_structure": "a calculated one from the Alexandria database"}, "ground_state": {"method": "r²SCAN", "program": "our DFT code", "energy_above_hull_meV_per_atom": 20, "magnetic_order": "none"}, "run_times": {"this_property": ["Our DFT code, r²SCAN single point with Bader charges (16 atoms, 378 k-points): 20 s on 16 vCPUs (AMD EPYC)."]}}